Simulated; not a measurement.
{"material": "amorphous SiO₂/largely crystalline HfO₂ with an oxide layer of 75% Ce and 25% Sc", "family": "dipole layers between amorphous silica and largely crystalline hafnia", "design": {"dopant": "Ce", "codopant": "Sc", "share": 25}, "added_cations_1e14_per_cm2": {"Ce": 5.44, "Sc": 1.81}, "method": "Learned potentials made this structure. NEP89 quenched the two films, and PET-MAD relaxed them, and then, with every mass set to 25 u, melted the middle of the stack at 5000 K, held it at 3200 K for 4.5 ps, cooled it to 1400 K in 9 ps and then to 100 K, and relaxed it. r²SCAN at 500 eV (PAW, Γ point, dipole correction) then relaxed it for up to 12 steps, towards 0.12 eV/Å. Atoms tagged 0 stayed where the potentials put them, and those tagged 2 moved as one body. The undoped stacks' and crystalline oxides' values were calculated beforehand in the DFT code, with the same PAW files. A threshold shift is the vacuum step of a blank, which is the same stack with a layer of HfO₂, less this stack's.", "check_against_measurements": "This method missed its check: for six elements, differences between mean shifts were 0.32 V off, where 0.25 was allowed and predicting no change gives 0.44. That supports a large change's direction, and not its size. The other quantities are unchecked. No measured shift was compared for Ce. Measured with Sc alone, in other stacks: −0.05 V for a whole film of its oxide, with fixed charge taken out (Adachi et al., ECS Transactions 11(4), 157, 2007).", "limits": "There is no silicon channel, gate metal or fixed charge, and the layer was put at the interface by hand. The potentials have no explicit long-range electrostatics. PET-MAD's energies favour large dipoles more than r²SCAN's do, so it probably exaggerates differences between layers. The slab's free faces can set its gap. The melt's height is fixed by an assumed volume for each oxide, which the added thickness mostly repeats.", "note": "This is one small glass. Its step scatters from glass to glass by 0.6 to 1.2 V, depending on the layer, so only the mean of many is a prediction. A state's shares are as the DFT code divides it among the atoms, and another division would give other shares.", "zero_of_the_shifts": "The blank only adds HfO₂ to HfO₂, which should shift nothing, yet its vacuum step lies 0.26 ± 0.05 V from that of the stack with no layer, for an unknown cause. So the zero of these shifts is unsure by about that much, and those from the blank were mostly more negative than the measured ones.", "threshold_shift_of_all_cells_V": {"mean": -0.376, "standard_error": 0.057, "cells": 125, "mean_from_the_stack_with_no_layer": -0.111}, "r2SCAN": {"vacuum_step_hafnia_less_silica_eV": -1.899, "slab_gap_eV": 1.605, "highest_filled_state_shares": {"O": 0.93, "Si": 0.02, "Hf": 0.0, "Sc": 0.0, "Ce": 0.04}, "lowest_empty_state_shares": {"O": 0.03, "Si": 0.0, "Hf": 0.0, "Sc": 0.0, "Ce": 0.97}, "threshold_shift_V": -0.025, "largest_force_left_eV_per_angstrom": 0.082, "dopants": {"Ce": {"effective_coordination_number": 5.45, "oxygen_bond_angstrom": 2.242, "share_of_its_oxygens_on_Si": 0.36, "share_of_its_oxygens_on_Hf": 0.52}, "Sc": {"effective_coordination_number": 5.4, "oxygen_bond_angstrom": 2.099, "share_of_its_oxygens_on_Si": 0.42, "share_of_its_oxygens_on_Hf": 0.67}}, "Si_O_Si_bridges": 40, "oxygens_on_one_Si": 16, "O_O_bonds": 0}, "structure_from_the_learned_potentials": {"cell_angstrom": [10.5, 10.5, 29.0], "elements": "O O O O O Si O Si O O O O Si O Si O Si O Si O O O O Si O Si Si Si O Si O O O Si O Si Si O Si Si O O Si O O Si O Si O O O O O O O Si Si O O O O Si O O O O O O Si O O Si O O O O Hf O Hf Hf Hf Hf O O O O O O O Hf O O O O O O Hf O Hf Hf O O O O O O Hf O O O O Hf O Hf O O O Hf O Hf O O O O Hf O O O O O Hf Hf Hf O O Hf Hf O O Hf O Hf Hf Hf O O Sc O O Ce Sc O Ce O Ce O O O O O O Ce O Ce O Ce O", "tags": "11101000101010011001111111101001000111111101001000110011101000000100001011211122222121222121112122121111212211212121222222112212221211111211211211111111111111111111111", "positions_angstrom": [[4.187, 1.953, 10.096], [2.571, 7.657, 9.818], [6.487, 5.902, 12.099], [7.817, 4.798, 7.98], [1.472, 5.555, 10.868], [1.522, 1.25, 6.229], [5.402, 3.393, 7.723], [4.64, 0.647, 6.36], [5.884, 0.225, 13.027], [2.52, 8.545, 5.409], [3.88, 4.457, 9.764], [1.077, 5.396, 6.709], [4.42, 0.52, 9.442], [9.558, 6.74, 7.941], [8.636, 4.002, 6.823], [9.46, 1.096, 9.396], [1.949, 8.62, 13.733], [3.071, 0.876, 6.115], [10.462, 2.067, 8.582], [8.52, 7.996, 15.157], [1.341, 10.142, 13.811], [7.599, 6.761, 9.802], [4.524, 2.357, 14.118], [2.463, 6.798, 11.181], [3.882, 6.298, 11.76], [7.255, 7.765, 16.139], [5.823, 1.388, 14.212], [1.106, 8.886, 6.126], [9.561, 5.106, 9.978], [4.436, 5.568, 5.728], [0.708, 10.421, 5.666], [0.606, 3.077, 9.769], [4.964, 9.688, 5.726], [10.241, 6.297, 6.521], [1.336, 2.779, 5.623], [6.43, 10.013, 11.653], [5.014, 5.364, 12.472], [7.906, 10.468, 11.192], [3.854, 3.28, 10.925], [8.826, 1.267, 10.91], [4.702, 5.289, 14.058], [8.799, 7.114, 12.159], [2.011, 4.146, 6.256], [9.975, 1.306, 12.095], [1.316, 8.785, 7.753], [4.153, 4.334, 8.207], [5.998, 2.785, 19.345], [5.995, 3.208, 6.198], [0.04, 7.7, 5.743], [4.352, 5.691, 7.348], [6.585, 6.253, 16.203], [8.011, 2.61, 11.21], [7.597, 3.036, 6.092], [9.241, 5.176, 5.854], [3.015, 10.204, 9.326], [0.307, 4.402, 10.724], [7.353, 7.069, 11.394], [9.753, 3.099, 7.564], [6.528, 8.407, 11.766], [5.626, 4.54, 5.333], [3.855, 8.33, 7.648], [4.02, 8.399, 6.018], [4.667, 7.1, 5.282], [5.421, 1.825, 5.594], [1.115, 1.322, 7.774], [5.408, 10.238, 10.42], [2.792, 3.655, 7.609], [5.012, 0.698, 7.944], [2.661, 8.774, 8.67], [3.067, 4.83, 5.214], [10.4, 4.079, 12.275], [8.626, 5.834, 8.909], [2.366, 10.473, 16.56], [5.844, 5.238, 20.147], [2.345, 1.767, 23.785], [3.842, 2.567, 17.811], [4.188, 9.183, 19.646], [7.439, 0.476, 18.204], [7.595, 8.165, 23.358], [2.343, 5.578, 22.263], [0.594, 8.166, 23.361], [0.595, 2.914, 23.36], [7.595, 6.692, 21.97], [9.262, 0.056, 20.079], [0.594, 9.416, 21.776], [2.528, 2.978, 11.8], [0.595, 1.443, 21.97], [5.846, 7.02, 23.784], [0.595, 4.166, 21.778], [4.225, 9.46, 16.154], [9.342, 9.459, 23.732], [5.89, 8.012, 19.651], [5.435, 0.702, 15.729], [4.055, 8.028, 17.699], [9.344, 1.767, 23.784], [6.04, 8.742, 15.889], [4.095, 8.165, 23.361], [7.594, 1.442, 21.97], [5.754, 1.604, 17.642], [5.844, 5.578, 22.262], [7.216, 2.187, 14.245], [0.483, 5.133, 18.265], [2.401, 5.22, 20.06], [9.418, 5.65, 16.3], [2.344, 7.018, 23.786], [9.253, 8.014, 19.796], [5.844, 0.329, 22.26], [9.344, 7.018, 23.786], [5.829, 10.455, 20.223], [2.338, 8.043, 19.735], [4.092, 4.164, 21.779], [0.521, 9.051, 19.694], [7.594, 9.416, 21.774], [9.354, 6.491, 18.377], [4.093, 9.415, 21.777], [4.374, 0.072, 18.102], [2.342, 9.46, 23.734], [2.344, 0.33, 22.261], [0.595, 6.693, 21.971], [9.344, 0.33, 22.259], [5.844, 1.769, 23.785], [5.844, 4.21, 23.736], [9.32, 2.762, 19.762], [9.32, 5.333, 20.148], [7.594, 2.914, 23.361], [4.095, 1.442, 21.971], [2.408, 2.702, 19.884], [4.094, 6.691, 21.974], [7.592, 4.165, 21.777], [2.341, 4.209, 23.737], [9.349, 1.313, 18.216], [9.345, 5.579, 22.262], [7.514, 9.377, 19.615], [0.519, 10.491, 18.308], [2.206, 5.257, 16.257], [2.396, 1.154, 18.339], [4.122, 3.893, 19.6], [9.344, 4.208, 23.734], [4.267, 5.246, 18.083], [7.638, 4.43, 16.098], [5.845, 9.46, 23.734], [0.685, 3.788, 19.738], [7.638, 3.95, 19.752], [4.094, 2.914, 23.362], [7.764, 7.924, 17.74], [7.614, 5.251, 18.222], [8.616, 3.037, 13.057], [0.421, 7.836, 17.846], [8.22, 4.768, 14.181], [2.371, 6.508, 18.061], [5.885, 6.464, 18.364], [3.343, 8.636, 14.567], [1.227, 1.977, 13.167], [2.093, 2.899, 15.088], [0.344, 9.606, 16.041], [0.763, 2.458, 17.975], [10.151, 2.68, 14.506], [1.887, 7.839, 12.314], [4.999, 3.841, 11.9], [8.713, 3.018, 17.138], [5.999, 3.319, 16.531], [3.992, 3.929, 15.516], [2.462, 0.043, 20.051], [9.574, 6.472, 13.951], [9.47, 0.458, 16.326], [0.434, 3.808, 16.176], [0.839, 7.773, 14.653]]}, "structure_after_r2SCAN": {"cell_angstrom": [10.5, 10.5, 29.0], "elements": "O O O O O Si O Si O O O O Si O Si O Si O Si O O O O Si O Si Si Si O Si O O O Si O Si Si O Si Si O O Si O O Si O Si O O O O O O O Si Si O O O O Si O O O O O O Si O O Si O O O O Hf O Hf Hf Hf Hf O O O O O O O Hf O O O O O O Hf O Hf Hf O O O O O O Hf O O O O Hf O Hf O O O Hf O Hf O O O O Hf O O O O O Hf Hf Hf O O Hf Hf O O Hf O Hf Hf Hf O O Sc O O Ce Sc O Ce O Ce O O O O O O Ce O Ce O Ce O", "tags": "11101000101010011001111111101001000111111101001000110011101000000100001011211122222121222121112122121111212211212121222222112212221211111211211211111111111111111111111", "positions_angstrom": [[4.311, 1.802, 10.204], [2.635, 7.556, 9.728], [6.52, 5.754, 12.134], [7.817, 4.798, 7.98], [1.547, 5.415, 10.754], [1.522, 1.25, 6.229], [5.402, 3.393, 7.723], [4.64, 0.647, 6.36], [6.194, 0.097, 12.859], [2.52, 8.545, 5.409], [3.885, 4.33, 9.772], [1.077, 5.396, 6.709], [4.488, 0.422, 9.44], [9.558, 6.74, 7.941], [8.636, 4.002, 6.823], [9.48, 0.994, 9.266], [2.136, 8.274, 13.608], [3.071, 0.876, 6.115], [10.462, 2.067, 8.582], [8.862, 7.501, 15.099], [1.451, 9.762, 13.737], [7.612, 6.7, 9.841], [4.755, 2.054, 13.947], [2.544, 6.65, 11.047], [3.933, 6.164, 11.711], [7.51, 7.248, 15.969], [6.061, 1.12, 14.112], [1.106, 8.886, 6.126], [9.584, 5.048, 9.911], [4.436, 5.568, 5.728], [0.708, 10.421, 5.666], [0.61, 2.992, 9.794], [4.964, 9.688, 5.726], [10.241, 6.297, 6.521], [1.336, 2.779, 5.623], [6.577, 9.806, 11.496], [5.038, 5.232, 12.476], [8.066, 10.141, 10.976], [3.898, 3.155, 10.931], [8.878, 1.015, 10.772], [4.691, 5.081, 14.048], [8.866, 6.897, 12.182], [2.011, 4.146, 6.256], [10.053, 1.124, 11.934], [1.316, 8.785, 7.753], [4.153, 4.334, 8.207], [6.207, 2.147, 19.154], [5.995, 3.208, 6.198], [0.04, 7.7, 5.743], [4.352, 5.691, 7.348], [6.846, 5.735, 15.992], [7.977, 2.292, 11.129], [7.597, 3.036, 6.092], [9.241, 5.176, 5.854], [3.04, 10.161, 9.398], [0.32, 4.355, 10.654], [7.41, 6.905, 11.448], [9.753, 3.099, 7.564], [6.577, 8.235, 11.793], [5.626, 4.54, 5.333], [3.855, 8.33, 7.648], [4.02, 8.399, 6.018], [4.667, 7.1, 5.282], [5.421, 1.825, 5.594], [1.115, 1.322, 7.774], [5.516, 10.05, 10.308], [2.792, 3.655, 7.609], [5.012, 0.698, 7.944], [2.661, 8.774, 8.67], [3.067, 4.83, 5.214], [10.346, 4.107, 12.196], [8.626, 5.834, 8.909], [2.578, 9.812, 16.386], [6.052, 4.586, 19.884], [2.57, 1.07, 23.539], [4.029, 1.967, 17.597], [4.422, 8.563, 19.38], [7.66, -0.156, 17.965], [7.82, 7.468, 23.112], [2.568, 4.881, 22.017], [0.82, 7.469, 23.115], [0.82, 2.217, 23.114], [7.82, 5.994, 21.724], [9.471, -0.614, 19.848], [0.819, 8.719, 21.53], [2.572, 2.838, 11.816], [0.82, 0.746, 21.724], [6.071, 6.322, 23.538], [0.82, 3.469, 21.532], [4.481, 8.941, 15.923], [9.568, 8.762, 23.485], [6.088, 7.362, 19.401], [5.65, 0.264, 15.502], [4.271, 7.459, 17.421], [9.569, 1.07, 23.538], [6.326, 8.256, 15.675], [4.32, 7.467, 23.115], [7.819, 0.745, 21.724], [5.989, 1.058, 17.445], [6.069, 4.881, 22.016], [7.421, 2.007, 14.298], [0.7, 4.529, 18.072], [2.624, 4.569, 19.818], [9.636, 4.992, 16.077], [2.569, 6.321, 23.54], [9.494, 7.348, 19.614], [6.069, -0.368, 22.014], [9.57, 6.32, 23.54], [6.056, 9.793, 19.972], [2.568, 7.396, 19.488], [4.318, 3.467, 21.533], [0.738, 8.412, 19.453], [7.819, 8.718, 21.528], [9.562, 5.867, 18.184], [4.318, 8.717, 21.531], [4.634, -0.496, 17.864], [2.567, 8.762, 23.488], [2.569, -0.368, 22.015], [0.82, 5.995, 21.725], [9.57, -0.367, 22.013], [6.07, 1.072, 23.539], [6.069, 3.513, 23.49], [9.558, 2.106, 19.616], [9.524, 4.671, 19.905], [7.82, 2.217, 23.115], [4.32, 0.745, 21.725], [2.641, 2.043, 19.689], [4.319, 5.994, 21.728], [7.817, 3.468, 21.531], [2.567, 3.512, 23.491], [9.532, 0.712, 18.071], [9.57, 4.882, 22.015], [7.73, 8.718, 19.376], [0.679, 9.866, 18.076], [2.319, 4.696, 15.999], [2.606, 0.52, 18.094], [4.324, 3.268, 19.36], [9.569, 3.511, 23.488], [4.426, 4.648, 17.818], [7.794, 3.824, 15.855], [6.07, 8.763, 23.487], [0.93, 3.137, 19.525], [7.878, 3.316, 19.468], [4.32, 2.217, 23.116], [8.01, 7.383, 17.566], [7.818, 4.699, 17.994], [8.74, 2.798, 12.867], [0.621, 7.22, 17.634], [8.274, 4.475, 13.957], [2.565, 5.94, 17.826], [6.071, 5.834, 18.116], [3.623, 8.309, 14.236], [1.386, 1.527, 13.071], [2.231, 2.233, 14.971], [0.419, 9.044, 15.868], [0.962, 1.841, 17.811], [10.285, 2.493, 14.266], [1.891, 7.656, 12.148], [5.055, 3.726, 11.878], [8.75, 2.456, 17.133], [6.11, 2.878, 16.42], [4.126, 3.496, 15.384], [2.67, -0.623, 19.78], [9.808, 5.946, 13.759], [9.814, 0.163, 16.068], [0.604, 3.227, 16.076], [1.153, 7.334, 14.566]]}, "run_times": ["melt and quench of 2 cells with the learned potential PET-MAD, 64 runs (167 atoms): 2,553 to 7,236 s each on 4 vCPUs (AMD EPYC, Intel Xeon).", "r²SCAN relaxation, 128 runs (167 atoms): 514 to 8,829 s each on 16 vCPUs (AMD EPYC, Intel Xeon).", "HSE06 single point, 4 runs (167 atoms): 463 to 1,348 s each on 16 vCPUs (AMD EPYC, Intel Xeon)."]}